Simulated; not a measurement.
{"formula": "Sc3GaTe6", "space_group": "Cmc2_1", "property": "point defect", "of": {"defect": "Co on Sc's site", "site": ["Sc", "8b", 0.1815, 0.4036, 0.11]}, "method": {"name": "r²SCAN+rVV10 supercell at one k-point, searched from several starting structures in PBEsol, corrected for its size, and set against HSE06's band edges", "program": "VASP 6.6.1, with our DFT code for the band edges and the permittivity, and pydefect 0.10.1 for the correction", "known_error": "Twenty-nine levels of Ti to Cu, nearly all in tetrahedral semiconductors, were 0.2 eV from measured ones on average, but both in gaps of over 3.5 eV were 0.8 too high; formation energies were 0.5 eV off for Schottky and Frenkel pairs, nearly all in halides, and a like calculation of neutral oxygen vacancies was 0.8 eV off."}, "notes": ["Charges from +2 to −2 were calculated, in a supercell of 60 atoms whose images lie 11.5 Å apart. There, at one mean-value k-point, away from Γ, VASP relaxed 27 defect structures with PBEsol, and then, with r²SCAN+rVV10, the best at each charge that the defect held. A relaxation stops, often at its first step in the second functional, once it is predicted to gain under 4 meV more in the first or 8 meV in the second, and that gain is counted. One that runs out of steps may have up to 50 meV left. The size correction (after Kumagai and Oba) uses a static permittivity of 18 to 20 by axis. Of two sites it is on the one that is lowest at a charge of 0, by 0.45 eV in PBEsol. Its other charges were started only there, and on another site its levels may differ.", "Where Co has a partly filled d or f shell, its levels are less sure, since r²SCAN misplaces such a shell.", "An electron that might trap itself beside it wasn't sought. Only the nearest neighbours are listed, so longer bonds may be left out.", "The remaining notes are on the crystal's structure and ground state.", "Without spin–orbit coupling, a narrow gap in r²SCAN+rVV10 of a compound of Sb, Te, Hg or Tl can be too wide as well as too narrow."], "caution": "Some of these results are doubtful; see the notes after them.", "structure": {"cell": {"a": 11.577, "b": 14.314, "c": 6.951}, "sites": [["Sc", "4a", 0, 0.0924, 0], ["Sc", "8b", 0.1815, 0.4036, 0.11], ["Ga", "4a", 0, 0.2938, 0.6392], ["Te", "4a", 0, 0.2793, 0.267], ["Te", "4a", 0, 0.462, 0.7975], ["Te", "8b", 0.1648, 0.039, 0.3017], ["Te", "8b", 0.1721, 0.225, 0.8374]], "relaxed_in": "r²SCAN+rVV10", "starting_structure": "a calculated one from the Alexandria database"}, "values": {"host_band_gap_eV": 1.05, "stable_charges": [0, -1], "transition_levels": [{"charges": "0/-1", "above_valence_band_eV": 0.11, "below_conduction_band_eV": 0.95}], "formation_energy_with_fermi_level_at_valence_band_top_eV": {"+2": 1.51, "0": 1.22, "-1": 1.32, "-2": 2.87}, "formation_energy_with_fermi_level_in_mid_gap_eV": 0.8, "growth_for_these_energies": {"favours_the_defect": "most", "chemical_potentials_from_elements_at_0_K_eV": {"Co": 0.0, "Sc": -3.17}, "in_equilibrium_with": ["the phases into which the crystal would decompose, in its place", "elemental Co", "solid ScGaTe₃ (structure by analogy)", "solid CoTe₂ from the Materials Project"]}, "unpaired_electrons": {"0": 2, "-1": 3}}, "ground_state": {"method": "r²SCAN+rVV10", "program": "our DFT code", "energy_above_hull_meV_per_atom": 108, "magnetic_order": "none"}, "notes_on_the_results": {"notes": ["Aligned by the mean electrostatic potential, HSE06's valence-band top lies 0.17 eV below r²SCAN+rVV10's, and its conduction-band bottom 0.23 eV above r²SCAN+rVV10's, whose gap is 0.65 eV with the supercell's settings. These values leave out spin–orbit coupling, which narrows the ground state's gap by 0.07 eV. Unless it is said below, a deep level stays put while those edges move, so its depth changes by that edge's shift.", "At a charge of 0 the hole has a wide orbital made of the band's own states, so that hole's energy is counted from the valence-band top, and moves with it from r²SCAN to HSE06.", "At a charge of 0, with two unpaired electrons and 81% of the atoms' spin on one Co, it has 5 Te at 2.63 to 2.85 Å, where Sc had 7 Te at 2.90 to 3.18 Å, and lies 0.8 Å off the site. At a charge of −1, with three unpaired electrons and 86% of the atoms' spin on one Co, it has 5 Te at 2.63 to 2.89 Å, where Sc had 7 Te at 2.90 to 3.18 Å, and lies 0.7 Å off the site.", "At a charge of +2 it or the atoms near it can rearrange, but the best such structure that was found misses being stable by 0.30 eV where it comes nearest: it has 6 Te at 2.58 to 2.71 Å, where Sc had 7 Te at 2.90 to 3.18 Å, and lies 0.6 Å off the site.", "These energies put the crystal 108 meV per atom above its competing phases of other formulas, so it is taken as level with them, which narrows the chemical potentials' range or fixes them.", "With the Fermi level at the valence-band top, the formation energy is 1.28 eV at a charge of +1. By these runs that charge is never stable, and in a larger cell the defect may not keep it.", "No growth is in equilibrium with so unstable a crystal. Its own atoms' chemical potentials are on average 0.11 eV higher than those that are used, and one element's may be several times that, which would shift the formation energies, but not the levels."]}, "run_times": {"this_property": ["Our DFT code, r²SCAN single point, 2 runs (20 atoms): 39 s (16 k-points) and 1.7 min (64 k-points) on 4 vCPUs (Intel Xeon).", "Our DFT code, r²SCAN single point with band energies, 2 runs (20 atoms, 48 k-points): 62 s (bands at 20 k-points) and 2.0 min (bands at 67 k-points) on 16 vCPUs (AMD EPYC).", "Our DFT code, r²SCAN single point with band energies, 2 runs (20 atoms): 1.7 min (54 k-points, bands at 4 k-points) and 2.2 min (48 k-points, bands at 7 k-points) on 4 vCPUs (Intel Xeon).", "Our DFT code, HSE06 single point with band energies (20 atoms, 36 k-points, bands at 3 k-points): 5.1 min on 32 vCPUs (Intel Xeon).", "Our DFT code, r²SCAN DFPT Γ-point phonons, permittivity and Born charges with their ground state (20 atoms, 64 k-points, 240-point k-mesh for the field's response in a reduced basis): 1.9 h on 16 vCPUs (AMD EPYC).", "pydefect, finite-size charge corrections, 27 runs: 2 to 3 s each on 4 vCPUs, summing to 61 s.", "Its runs, timed or not, include those on the perfect crystal, and any on an element, but not those behind its hull of competing phases."]}}